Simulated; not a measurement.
{"material": "amorphous SiO₂/largely crystalline HfO₂ with an oxide layer of 75% Al and 25% B", "family": "dipole layers between amorphous silica and largely crystalline hafnia", "design": {"dopant": "Al", "codopant": "B", "share": 25}, "added_cations_1e14_per_cm2": {"Al": 5.44, "B": 1.81}, "method": "Learned potentials made this structure. NEP89 quenched the two films, and PET-MAD relaxed them, and then, with every mass set to 25 u, melted the middle of the stack at 5000 K, held it at 3200 K for 4.5 ps, cooled it to 1400 K in 9 ps and then to 100 K, and relaxed it. r²SCAN at 500 eV (PAW, Γ point, dipole correction) then relaxed it for up to 12 steps, towards 0.12 eV/Å. Atoms tagged 0 stayed where the potentials put them, and those tagged 2 moved as one body. The undoped stacks' and crystalline oxides' values were calculated beforehand in the DFT code, with the same PAW files. A threshold shift is the vacuum step of a blank, which is the same stack with a layer of HfO₂, less this stack's.", "check_against_measurements": "This method missed its check: for six elements, differences between mean shifts were 0.32 V off, where 0.25 was allowed and predicting no change gives 0.44. That supports a large change's direction, and not its size. The other quantities are unchecked. Measured with Al alone, in other stacks: +40 mV for each 10¹⁴/cm² (Suarez-Segovia et al., IEEE Electron Device Letters), and +0.12 V for 0.56 nm of its oxide (Zheng et al., IEEE Transactions on Electron Devices, 2022). No measured shift was compared for B.", "limits": "There is no silicon channel, gate metal or fixed charge, and the layer was put at the interface by hand. The potentials have no explicit long-range electrostatics. PET-MAD's energies favour large dipoles more than r²SCAN's do, so it probably exaggerates differences between layers. The slab's free faces can set its gap. The melt's height is fixed by an assumed volume for each oxide, which the added thickness mostly repeats.", "note": "This is one small glass. Its step scatters from glass to glass by 0.6 to 1.2 V, depending on the layer, so only the mean of many is a prediction. A state's shares are as the DFT code divides it among the atoms, and another division would give other shares.", "zero_of_the_shifts": "The blank only adds HfO₂ to HfO₂, which should shift nothing, yet its vacuum step lies 0.26 ± 0.05 V from that of the stack with no layer, for an unknown cause. So the zero of these shifts is unsure by about that much, and those from the blank were mostly more negative than the measured ones.", "threshold_shift_of_all_cells_V": {"mean": 0.13, "standard_error": 0.077, "cells": 128, "mean_from_the_stack_with_no_layer": 0.394}, "r2SCAN": {"vacuum_step_hafnia_less_silica_eV": -2.944, "slab_gap_eV": 3.391, "highest_filled_state_shares": {"O": 0.96, "Si": 0.03, "Hf": 0.01, "Al": 0.0, "B": 0.0}, "lowest_empty_state_shares": {"O": 0.39, "Si": 0.0, "Hf": 0.61, "Al": 0.0, "B": 0.0}, "threshold_shift_V": 1.969, "largest_force_left_eV_per_angstrom": 0.307, "dopants": {"Al": {"effective_coordination_number": 4.39, "oxygen_bond_angstrom": 1.819, "share_of_its_oxygens_on_Si": 0.2, "share_of_its_oxygens_on_Hf": 0.8}, "B": {"effective_coordination_number": 3.44, "oxygen_bond_angstrom": 1.432, "share_of_its_oxygens_on_Si": 0.0, "share_of_its_oxygens_on_Hf": 1.0}}, "Si_O_Si_bridges": 44, "oxygens_on_one_Si": 8, "O_O_bonds": 0}, "structure_from_the_learned_potentials": {"cell_angstrom": [10.5, 10.5, 29.0], "elements": "O O O O O O Si O Si Si Si O O O O O Si Si Si O O O O O O Si Si Si O O O Si O O O O Si O O O O Si O O O O Si Si O O Si Si O O Si O O O O O Si Si Si Si O O O Si O O O Si O O Hf O O Hf O Hf O O O Hf O Hf O O O O Hf O Hf Hf Hf Hf O O O O O O Hf O O O Hf O Hf O O O O Hf O O Hf Hf O O O Hf O O Hf O Hf O O O Hf Hf O O O Hf Hf O O O O Hf O O Al O Al O Al B Al O O Al O O O O O O Al B O O", "tags": "10111001101101000101001001100010000101111001000010001111001111100101010121112212222122111221211121121122211112112222121221122112211122122111222111111111111111111111", "positions_angstrom": [[8.043, 2.683, 10.015], [5.072, 6.774, 6.713], [6.063, 4.404, 9.58], [7.758, 4.661, 11.712], [1.465, 8.063, 12.033], [7.881, 7.636, 6.376], [1.552, 8.604, 6.718], [4.902, 4.342, 13.687], [4.631, 5.174, 9.824], [4.148, 9.952, 6.55], [6.677, 10.13, 11.569], [5.009, 6.664, 10.294], [2.979, 3.093, 6.62], [0.334, 2.602, 18.24], [3.766, 5.393, 8.442], [9.77, 1.144, 8.807], [4.413, 2.364, 6.851], [5.874, 4.372, 15.033], [8.202, 1.289, 9.211], [3.927, 4.426, 11.102], [1.189, 4.68, 8.202], [5.832, 3.13, 6.543], [3.894, 0.686, 10.486], [2.469, 7.542, 7.582], [9.342, 5.638, 5.654], [0.858, 6.586, 11.881], [3.902, 0.73, 12.082], [9.357, 4.074, 6.101], [6.7, 7.83, 8.567], [0.802, 9.751, 7.582], [1.19, 6.235, 10.299], [0.252, 5.694, 9.063], [4.373, 0.968, 6.003], [9.897, 6.681, 8.062], [2.63, 5.498, 6.12], [7.68, 7.007, 10.692], [3.447, 0.871, 9.004], [7.785, 9.732, 12.651], [0.832, 9.983, 10.276], [8.232, 3.523, 17.52], [9.732, 6.58, 12.08], [7.42, 2.819, 6.823], [1.883, 1.278, 8.821], [0.998, 7.369, 14.834], [0.444, 3.66, 6.013], [4.423, 2.023, 8.44], [1.805, 4.212, 6.745], [0.62, 0.262, 8.821], [5.899, 8.898, 10.895], [3.784, 10.035, 8.143], [9.432, 7.019, 6.522], [6.34, 7.835, 6.99], [5.44, 0.307, 12.432], [9.506, 5.088, 9.921], [6.312, 7.584, 10.108], [1.313, 5.558, 13.077], [8.34, 2.939, 5.415], [7.462, 1.465, 7.756], [4.772, 4.27, 16.307], [3.645, 2.236, 12.655], [4.583, 3.519, 12.322], [8.683, 5.835, 11.108], [1.095, 5.771, 14.714], [3.541, 6.37, 7.168], [8.438, 3.956, 7.499], [7.468, 0.258, 10.233], [2.795, 9.296, 5.845], [6.978, 3.639, 10.718], [5.598, 9.187, 6.425], [8.147, 8.406, 15.307], [0.24, 7.899, 5.979], [1.229, 9.657, 11.857], [7.75, 3.091, 21.567], [7.965, 0.544, 15.17], [2.021, 6.842, 19.326], [6.808, 3.085, 15.049], [7.75, 10.092, 21.567], [3.912, 1.337, 22.064], [9.695, 2.361, 15.834], [1.246, 6.586, 23.159], [7.794, 1.339, 23.524], [10.278, 6.588, 21.765], [10.278, 3.088, 21.767], [0.675, 1.321, 16.417], [2.541, 4.837, 23.535], [1.247, 3.086, 23.16], [6.426, 8.108, 19.857], [4.83, 0.222, 16.204], [6.458, 1.23, 19.881], [7.794, 4.838, 23.522], [6.501, 3.086, 23.154], [3.538, 8.443, 19.773], [9.164, 4.837, 22.051], [1.994, 3.371, 19.514], [4.976, 1.399, 18.306], [7.316, 9.917, 19.552], [0.1, 1.337, 23.58], [8.392, 9.561, 17.859], [8.617, 4.747, 19.852], [5.354, 1.336, 23.585], [6.172, 7.942, 16.785], [3.481, 4.815, 19.944], [1.247, 10.086, 23.16], [0.1, 4.838, 23.581], [2.5, 6.59, 21.578], [3.202, 3.33, 17.915], [7.546, 2.898, 19.336], [5.918, 5.926, 18.718], [6.866, 9.914, 16.451], [10.276, 10.086, 21.768], [5.618, 9.872, 18.378], [3.701, 1.287, 19.939], [5.025, 10.086, 21.772], [6.501, 6.585, 23.153], [2.541, 1.34, 23.536], [5.354, 8.335, 23.585], [5.005, 7.781, 18.422], [9.164, 1.337, 22.052], [8.964, 8.258, 19.866], [2.499, 3.091, 21.576], [7.751, 6.59, 21.566], [7.732, 6.534, 19.427], [2.291, 5.065, 15.51], [2.542, 8.339, 23.533], [3.913, 8.336, 22.062], [5.648, 3.326, 18.781], [9.841, 4.655, 17.375], [5.354, 4.836, 23.584], [7.793, 8.338, 23.521], [0.302, 0.16, 18.364], [2.199, 10.259, 19.55], [9.089, 9.749, 14.116], [0.1, 8.335, 23.582], [5.025, 3.086, 21.772], [0.914, 5.092, 18.912], [6.501, 10.085, 23.154], [9.164, 8.336, 22.051], [3.496, 6.445, 18.015], [1.021, 8.598, 19.83], [6.95, 1.363, 17.371], [5.025, 6.586, 21.77], [3.912, 4.836, 22.063], [2.499, 10.093, 21.577], [1.099, 1.473, 20.093], [7.918, 2.241, 16.052], [5.946, 2.881, 11.694], [10.112, 8.901, 18.562], [0.028, 10.12, 12.81], [1.316, 8.539, 16.02], [10.49, 1.428, 19.161], [3.073, 3.67, 16.094], [9.151, 1.426, 19.751], [8.543, 6.337, 17.51], [7.504, 6.944, 16.074], [6.748, 5.708, 15.183], [0.309, 9.988, 15.629], [10.272, 5.165, 15.554], [3.015, 9.066, 16.139], [2.616, 10.32, 12.45], [0.732, 7.864, 17.584], [4.546, 4.716, 18.328], [3.625, 10.174, 16.572], [3.063, 0.327, 17.713], [2.215, 2.211, 15.688]]}, "structure_after_r2SCAN": {"cell_angstrom": [10.5, 10.5, 29.0], "elements": "O O O O O O Si O Si Si Si O O O O O Si Si Si O O O O O O Si Si Si O O O Si O O O O Si O O O O Si O O O O Si Si O O Si Si O O Si O O O O O Si Si Si Si O O O Si O O O Si O O Hf O O Hf O Hf O O O Hf O Hf O O O O Hf O Hf Hf Hf Hf O O O O O O Hf O O O Hf O Hf O O O O Hf O O Hf Hf O O O Hf O O Hf O Hf O O O Hf Hf O O O Hf Hf O O O O Hf O O Al O Al O Al B Al O O Al O O O O O O Al B O O", "tags": "10111001101101000101001001100010000101111001000010001111001111100101010121112212222122111221211121121122211112112222121221122112211122122111222111111111111111111111", "positions_angstrom": [[8.088, 2.66, 10.047], [5.072, 6.774, 6.713], [6.094, 4.363, 9.518], [7.73, 4.643, 11.693], [1.293, 8.154, 12.061], [7.881, 7.636, 6.376], [1.552, 8.604, 6.718], [4.83, 4.394, 13.493], [4.669, 5.143, 9.769], [4.148, 9.952, 6.55], [6.734, 10.131, 11.528], [5.083, 6.599, 10.314], [2.979, 3.093, 6.62], [0.395, 2.647, 17.77], [3.766, 5.393, 8.442], [9.77, 1.144, 8.807], [4.413, 2.364, 6.851], [5.934, 4.62, 14.703], [8.202, 1.289, 9.211], [3.898, 4.343, 10.966], [1.189, 4.68, 8.202], [5.832, 3.13, 6.543], [3.927, 0.644, 10.472], [2.469, 7.542, 7.582], [9.342, 5.638, 5.654], [0.83, 6.647, 11.814], [3.951, 0.678, 12.062], [9.357, 4.074, 6.101], [6.7, 7.83, 8.567], [0.802, 9.751, 7.582], [1.171, 6.353, 10.239], [0.252, 5.694, 9.063], [4.373, 0.968, 6.003], [9.897, 6.681, 8.062], [2.63, 5.498, 6.12], [7.769, 6.966, 10.612], [3.447, 0.871, 9.004], [7.975, 9.913, 12.51], [0.853, 9.991, 10.261], [8.459, 3.584, 17.049], [9.732, 6.488, 12.107], [7.42, 2.819, 6.823], [1.883, 1.278, 8.821], [1.181, 7.378, 14.676], [0.444, 3.66, 6.013], [4.423, 2.023, 8.44], [1.805, 4.212, 6.745], [0.62, 0.262, 8.821], [5.997, 8.804, 11.0], [3.784, 10.035, 8.143], [9.432, 7.019, 6.522], [6.34, 7.835, 6.99], [5.49, 0.275, 12.414], [9.561, 5.024, 9.939], [6.37, 7.541, 10.111], [1.413, 5.573, 12.904], [8.34, 2.939, 5.415], [7.462, 1.465, 7.756], [4.886, 4.39, 16.004], [3.663, 2.194, 12.6], [4.557, 3.473, 12.184], [8.706, 5.777, 11.095], [1.23, 5.796, 14.518], [3.541, 6.37, 7.168], [8.438, 3.956, 7.499], [7.384, 0.24, 10.127], [2.795, 9.296, 5.845], [6.987, 3.617, 10.678], [5.598, 9.187, 6.425], [8.192, 8.763, 15.05], [0.24, 7.899, 5.979], [1.233, 9.75, 11.842], [7.643, 3.279, 21.128], [7.478, 0.803, 14.7], [1.898, 6.972, 18.972], [7.032, 3.486, 14.682], [7.643, 10.28, 21.129], [3.804, 1.525, 21.626], [9.612, 1.77, 15.205], [1.139, 6.774, 22.721], [7.687, 1.527, 23.086], [10.171, 6.776, 21.327], [10.17, 3.276, 21.329], [0.828, 1.384, 16.047], [2.434, 5.025, 23.097], [1.14, 3.274, 22.721], [6.216, 8.318, 19.381], [4.629, 0.412, 15.784], [6.349, 1.462, 19.476], [7.686, 5.026, 23.084], [6.394, 3.274, 22.715], [3.403, 8.627, 19.366], [9.057, 5.025, 21.613], [1.996, 3.422, 19.076], [4.877, 1.73, 17.937], [7.118, 10.112, 19.138], [-0.007, 1.524, 23.142], [8.238, 9.824, 17.5], [8.506, 4.968, 19.338], [5.247, 1.524, 23.147], [6.053, 8.204, 16.329], [3.416, 4.944, 19.516], [1.14, 10.274, 22.722], [-0.008, 5.026, 23.143], [2.393, 6.778, 21.14], [3.279, 3.398, 17.49], [7.535, 3.054, 18.834], [5.76, 6.189, 18.201], [6.666, 10.173, 16.058], [10.169, 10.274, 21.33], [5.417, 10.151, 17.968], [3.552, 1.543, 19.506], [4.918, 10.274, 21.334], [6.393, 6.773, 22.715], [2.434, 1.528, 23.098], [5.246, 8.523, 23.146], [4.77, 8.025, 17.869], [9.057, 1.525, 21.614], [8.807, 8.431, 19.452], [2.392, 3.279, 21.138], [7.644, 6.778, 21.128], [7.511, 6.764, 18.999], [2.465, 5.176, 15.286], [2.434, 8.527, 23.095], [3.806, 8.524, 21.624], [5.647, 3.61, 18.453], [9.768, 5.051, 17.176], [5.246, 5.024, 23.146], [7.686, 8.526, 23.083], [0.198, 0.254, 18.023], [2.053, 10.382, 19.147], [9.135, 10.279, 14.037], [-0.008, 8.523, 23.143], [4.918, 3.274, 21.334], [0.841, 5.181, 18.624], [6.394, 10.273, 22.716], [9.057, 8.524, 21.613], [3.326, 6.588, 17.628], [0.885, 8.753, 19.48], [6.843, 1.665, 17.002], [4.918, 6.774, 21.332], [3.804, 5.024, 21.625], [2.392, 10.28, 21.139], [0.995, 1.615, 19.73], [7.922, 2.368, 15.626], [5.94, 2.843, 11.625], [9.962, 9.052, 18.189], [0.125, 10.468, 12.75], [1.42, 8.507, 15.878], [10.433, 1.566, 18.747], [3.22, 3.72, 15.638], [9.098, 1.643, 19.319], [8.39, 6.605, 17.098], [7.431, 7.284, 15.635], [6.637, 6.058, 14.75], [0.578, 9.985, 15.463], [10.419, 5.173, 15.376], [3.175, 8.983, 16.322], [2.691, 10.245, 12.449], [0.567, 7.828, 17.324], [4.492, 4.916, 17.908], [3.549, 10.32, 16.34], [2.816, 0.596, 17.266], [2.25, 2.363, 15.198]]}, "run_times": ["melt and quench of 2 cells with the learned potential PET-MAD, 64 runs (164 atoms): 2,180 to 7,327 s each on 4 vCPUs (AMD EPYC, Intel Xeon).", "r²SCAN relaxation, 128 runs (164 atoms): 112 to 1,046 s each on 16 vCPUs (AMD EPYC, Intel Xeon).", "HSE06 single point, 4 runs (164 atoms): 366 to 703 s each on 16 vCPUs (AMD EPYC)."]}